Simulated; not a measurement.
{"formula": "LiNi3Ge", "space_group": "Cmcm", "property": "Bader charges", "method": {"name": "r²SCAN, with Bader's analysis of the density", "program": "our DFT code", "known_error": "In our tests on over 100 crystals, our DFT code's and VASP's mean charges of an element differed by 0.01 e in the median, and by about 0.3 e at most, in perchlorates, where our DFT code's match a calculation with all the electrons."}, "notes": ["Sites are numbered by element in the order of the structure's list, and are given only where an element's atoms differ by 0.05 e or more.", "A Bader charge is not an oxidation state: in a salt it's usually smaller, and in an alloy it also counts how the atoms share the space.", "Our own script averages the atoms' charges, and gives any maximum of the density on a bond between two like atoms of a non-metal or metalloid to those atoms.", "Electrons between the atoms, as in an electride, count as an atom's unless the density has a maximum there."], "values": {"mean_charges_e": {"Li": 0.83, "Ni": -0.23, "Ge": -0.15}, "charges_of_unlike_sites_e": {"Ni1": -0.18, "Ni2": -0.31, "Ni3": -0.19}, "mean_basin_volumes_Å3": {"Li": 2.7, "Ni": 12.4, "Ge": 14.7}}, "structure": {"cell": {"a": 3.695, "b": 15.941, "c": 3.702}, "sites": [["Li", "4c", 0, 0.1491, 0.25], ["Ni", "4c", 0, 0.5512, 0.25], ["Ni", "4c", 0, 0.7504, 0.25], ["Ni", "4c", 0, 0.9485, 0.25], ["Ge", "4c", 0, 0.3502, 0.25]], "relaxed_in": "r²SCAN", "starting_structure": "a calculated one from the Alexandria database"}, "ground_state": {"method": "r²SCAN", "program": "our DFT code", "energy_above_hull_meV_per_atom": 35, "magnetic_order": "none"}, "run_times": {"this_property": ["Our DFT code, r²SCAN single point with Bader charges (10 atoms, 800 k-points): 54 s on 4 vCPUs (Intel Xeon)."]}}